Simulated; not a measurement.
{"formula": "SrRu4Sb12", "space_group": "Im-3", "property": "surface energy and work function", "of": {"face": "(1 1 0)", "terminations": ["Sb, with 2 Sb at 0.17 Å beneath it as cut", "2 Sb, with Ru2Sb2 at 1.04 Å beneath it as cut"]}, "method": {"name": "r²SCAN on a slab", "program": "dft", "known_error": "In our r²SCAN tests, work functions were 0.2 eV too low on average and up to 0.7 (37 faces of 16 crystals), and five elements' mean surface energies within 21% of measurement; compounds' are untested."}, "notes": ["The surface stress is rough: in our test on one face of a metal, it went from 0.8 to 1.9 N/m with the mesh and the thickness.", "The slab's two sides differ, so its energy and stress are their means, and any pair of numbers is in the order of the terminations.", "The slab is bare and stoichiometric. A learned potential (PET-OMat) chose its cut and starting positions, from which r²SCAN relaxed it, with its middle held. A reconstruction may have been missed, and no other thickness was tried.", "The values leave out spin–orbit coupling."], "values": {"mean_surface_energy_J_per_m2": 0.98, "work_function_eV": [4.4, 4.73], "mean_tensile_surface_stress_averaged_over_directions_N_per_m": 0.1, "outer_atoms_move_out_from_slab_middle_A": [{"Sb": -0.23}, {"Sb": -0.04}]}, "structure": {"cell": {"a": 9.355}, "sites": [["Sr", "2a", 0, 0, 0], ["Ru", "8c", 0.25, 0.25, 0.25], ["Sb", "24g", 0, 0.1586, 0.3433]], "relaxed_in": "r²SCAN", "starting_structure": "a calculated one from the Materials Project", "slab": {"atoms": 34, "thickness_A": 13.2, "surface_cell": {"a": 8.1, "b": 8.1, "gamma": 109.5}}}, "ground_state": {"method": "r²SCAN", "program": "dft", "energy_above_hull_meV_per_atom": 0, "magnetic_order": "none"}, "notes_on_the_results": {"notes": ["The cut breaks 6.5 Ru–Sb (2.64 Å), 4.8 Sr–Sb (3.54 Å) and 3.2 Sb–Sb (2.93 to 2.97 Å) bonds per nm², for the two new faces together.", "Another cut of this face gives 1.03 J/m², as the mean of its two sides."]}, "run_times": {"this_property": ["The learned potential PET-OMat, first guess at the structure, which DFT may not use (17 atoms): 7 s on 4 vCPUs (Intel Xeon).", "The learned potential PET-OMat, screening and relaxations of candidate slabs, 3 runs (at most 112 atoms): from 2.1 min (1 face) to 4.6 min (8 faces) on 16 vCPUs (AMD EPYC), summing to 8.9 min.", "r²SCAN relaxation in a fixed cell, 5 runs (cell with vacuum): from 72 s (34 atoms, 25 k-points, 6 steps) to 5.0 min (68 atoms, 15 k-points, 6 steps) on 16 vCPUs (AMD EPYC), summing to 14 min.", "r²SCAN single point, 9 runs: from 56 s (17 atoms, 490 k-points) to 4.5 min (68 atoms, 28 k-points, cell with vacuum) on 16 vCPUs (AMD EPYC), summing to 20 min.", "Together these used 12 vCPU-hours.", "These runs were for 5 cuts of its faces together."]}}